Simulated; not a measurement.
{"formula": "AcHgH2F8", "space_group": "P-1", "property": "effective masses", "method": {"name": "r²SCAN without spin–orbit coupling or phonons, as the bare bands' conductivity masses, averaged over each edge's carriers at 300 K", "program": "The DFT code and BoltzTraP2 26.3.1"}, "notes": ["A carrier's mass is the harmonic mean over directions.", "The distance to the next band is the least at one k-point, among the states within 0.1 eV of the edge.", "Spin–orbit coupling on its heavy atoms can change the masses markedly.", "The moments are held in their order, which a real crystal may have lost at 300 K. Another order, even of nearly the same energy, can halve or double a heavy mass.", "Values are capped at 50 mₑ. A heavier mass is only rough, and the interpolation's noise can make it far too light.", "The remaining notes are on the crystal's structure and ground state.", "r²SCAN can choose the wrong magnetic order, or give one to a crystal that really has none."], "caution": "Some of these results are doubtful; see the notes after them.", "values": {"electron_mass_mₑ": 20, "electron_masses_by_direction_mₑ": {"at 8° from [110]": 8.8, "at 12° from [1−10]": 43, "at 11° from the normal to the ab plane": "over 50"}, "electron_density_of_states_mass_mₑ": 16, "effective_density_of_conduction_states_at_300_K_per_cm3": 1.6e+21, "distance_to_the_next_conduction_band_of_its_spin_eV": 3.57, "hole_mass_mₑ": 8.4, "hole_masses_by_direction_mₑ": {"at 9° from [110]": 3.6, "at 8° from [1−10]": 15, "at 4° from the normal to the ab plane": "over 50"}, "hole_density_of_states_mass_mₑ": 9.2, "effective_density_of_valence_states_at_300_K_per_cm3": 7e+20, "distance_to_the_next_valence_band_of_its_spin_eV": 0.06}, "structure": {"cell": {"a": 4.28, "b": 4.429, "c": 8.828, "alpha": 91.41, "beta": 85.07, "gamma": 66.65}, "sites": [["Hg", "1a", 0, 0, 0], ["Ac", "1b", 0, 0, 0.5], ["H", "2i", 0.499, 0.5315, 0.7646], ["F", "2i", 0.1752, 0.7853, 0.7707], ["F", "2i", 0.2605, 0.6283, 0.2449], ["F", "2i", 0.2877, 0.2583, -0.049], ["F", "2i", 0.3352, 0.3248, 0.5267]], "relaxed_in": "r²SCAN", "starting_structure": "a calculated one from the Alexandria database"}, "ground_state": {"method": "r²SCAN", "program": "dft", "energy_above_hull_meV_per_atom": 89, "magnetic_order": "antiferromagnetic"}, "notes_on_the_results": {"notes": ["Electrons: 8.83 mₑ at 8° from [110], 42.8 at 12° from [1−10] and 88 at 11° from the normal to the ab plane, with a harmonic mean of 20.3. Their density-of-states mass, with all bands and valleys, is 15.9 mₑ. At the edge's own wavevector, the next band of its spin lies 4.80 eV higher. Among the states within 0.1 eV of the edge, that vertical distance falls to about 3.57 eV.", "Holes: 3.62 mₑ at 9° from [110], 15.1 at 8° from [1−10] and 64 at 4° from the normal to the ab plane, with a harmonic mean of 8.38. Their density-of-states mass, with all bands and valleys, is 9.18 mₑ. At the edge's own wavevector, the next band of its spin lies 0.50 eV lower. Among the states within 0.1 eV of the edge, that vertical distance falls to about 0.06 eV.", "The gap of these bands, 0.80 eV, is well under HSE06's, 2.06, so their edges may be other states than the real ones, or have other shapes.", "The magnetic cell is twice as large as the crystal's primitive cell. That folds the bands, so the next band can be the same one, brought from another wavevector.", "The remaining notes are on the crystal's structure and ground state.", "The crystal's relaxation moved far from the starting structure.", "At its size, the gap in r²SCAN is typically 20 to 40% too narrow, by our tests, and can be under half the real one."], "on_the_method": {"known_error": "We have no test on magnets or on bands as narrow as its electrons' and holes', whose masses depend strongly on the functional, and whose real carriers often hop as small polarons."}}, "run_times": {"this_property": ["r²SCAN single point with band energies, 6 runs (24 atoms, 160 k-points, spin-polarised): from 22 s (bands at 14 k-points) to 2.8 min (bands at 320 k-points) on 16 vCPUs, summing to 7.0 min.", "BoltzTraP2, band interpolation and Boltzmann transport (24 atoms, 10 bands, 374 irreducible k-points): 7 s on 4 vCPUs (Intel Xeon).", "Together these used 1.9 vCPU-hours."]}}